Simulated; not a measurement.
{"formula": "Zr8FeRh3", "space_group": "C222", "property": "magnetic ordering temperature, exchange couplings and magnons", "method": {"name": "r²SCAN linear response, with a classical Monte Carlo", "program": "The DFT code and UppASD 6.0.2"}, "notes": ["The spins are turned slightly, with all the electrons free to relax, and the energy is mapped on E = −Σ J e·e over pairs of unit vectors, so a positive J favours parallel spins.", "The Curie–Weiss temperature is much rougher than an ordering temperature, and can have the wrong sign where couplings compete.", "A coupling's neighbours are the number of such pairs that an atom of its first site has, on average.", "An element's sites are numbered as they come in the structure.", "The remaining notes are on the crystal's structure and ground state.", "r²SCAN puts the magnetic metals Cr, Fe and Co too low in energy beside many of their compounds, so one that has been made can seem unstable, most of all where that element is among its competing phases.", "r²SCAN can give a metal moments that are too large, or that the real one lacks, and can choose the wrong order."], "caution": "Some of these results are doubtful; see the notes after them.", "values": {"curie_temperature_K": 133, "mean_field_temperature_K": 188, "curie_weiss_temperature_K": 188, "model_keeps_the_order": true, "magnon_bandwidth_meV": 71, "mean_spins_with_what_they_induce_μB": {"Fe": 2.32}, "chief_couplings": [{"pair": "Fe–Fe", "distance_Å": 5.35, "neighbours": 4, "J_meV": 4.5}, {"pair": "Fe–Fe", "distance_Å": 5.55, "neighbours": 2, "J_meV": 12.7}, {"pair": "Fe–Fe", "distance_Å": 9.16, "neighbours": 2, "J_meV": -1.2}, {"pair": "Fe–Fe", "distance_Å": 9.3, "neighbours": 2, "J_meV": 1.1}, {"pair": "Fe–Fe", "distance_Å": 10.73, "neighbours": 8, "J_meV": 0.39}, {"pair": "Fe–Fe", "distance_Å": 10.83, "neighbours": 4, "J_meV": 0.9}, {"pair": "Fe–Fe", "distance_Å": 11.09, "neighbours": 2, "J_meV": -1.8}]}, "structure": {"cell": {"a": 5.547, "b": 9.161, "c": 9.299}, "sites": [["Zr", "4k", 0.25, 0.25, 0.0867], ["Zr", "4k", 0.25, 0.25, 0.4147], ["Zr", "8l", 0.249, 0.0826, 0.7507], ["Fe", "2a", 0, 0, 0], ["Rh", "2b", 0, 0.5, 0], ["Rh", "2c", 0.5, 0, 0.5], ["Rh", "2d", 0, 0, 0.5]], "relaxed_in": "r²SCAN", "starting_structure": "a calculated one, made by putting other elements into a structure from the Materials Project or the Crystallography Open Database and relaxing it with the learned potential PET-OMat"}, "ground_state": {"method": "r²SCAN", "program": "dft", "energy_above_hull_meV_per_atom": 37, "magnetic_order": "ferromagnetic", "kind_of_order_is_decided_in_this_method": false}, "notes_on_the_results": {"notes": ["In this calculation it is a metal. The moments on Zr1 (0.22 μB) and Zr2 (0.13 μB) count as induced, and not as spins. Induced moments are by Hirshfeld's partitioning.", "All of one atom's couplings add up to: Fe +48.6 meV. The model fades them out between 12 and 24 Å, and each sum is of the faded ones, though the chief couplings are given whole.", "In the model this order is stable against every small turn, so no spiral, canting or other order lies lower.", "The magnons are from linear spin-wave theory without anisotropy, and the stiffness D of ħω = Dq² is 284 meV Å², the geometric mean of three principal values that run from 170 to 390. That is an exchange stiffness A of 1.1 pJ/m. But the long waves depend too much on distant couplings for that to be given as a value. The higher magnons would be broadened by the electrons' spin flips.", "The response is on a k-mesh of 500 points, with a smearing of 0.1 eV.", "A metal's distant couplings converge slowly. In our test on 142 metals of up to 16 atoms, by the force theorem, a k-mesh 1.5 times as fine, with the couplings faded out by 36 Å, changed the mean-field temperature by a median 1%. It changed those stiffnesses and magnon speeds that we would give as values by a median 3%, and one in ten by over 14%, and it reversed the order's stability against small turns in 9 of the metals.", "The remaining notes are on the crystal's structure and ground state.", "The magnetic order is undecided, since the lowest states are too close to rank with confidence."]}, "run_times": {"this_property": ["r²SCAN single point (12 atoms, 75 k-points, spin-polarised, light settings): 36 s on 4 vCPUs (AMD EPYC).", "r²SCAN single point with exchange couplings (12 atoms, 500 k-points, spin-polarised): 4.2 min on 60 vCPUs (Intel Xeon).", "UppASD, classical Heisenberg Monte Carlo temperature scan with the model's ground state and spin waves (1 spin and 124 couplings per cell, supercells of some thousands of spins): 3.1 min on 2 vCPUs (AMD EPYC).", "Together these used 4.4 vCPU-hours."]}}